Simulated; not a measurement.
{"formula": "C5H7Cl2NO2", "space_group": "P2_1/c", "property": "relaxed structure and formation energy", "method": {"name": "r²SCAN+rVV10", "program": "dft", "known_error": "On molecular and organic crystals with hydrogen in our tests, none with a Hubbard U, it put 14 formation energies 0.1 eV per atom below their measured enthalpies, and made volumes 5% too small, on average. Its competing phases and elements may have used any of our builds. Put on one zero, their energies agreed within 0.13 meV per atom in nine of ten, but about one magnetic run in fifty ended in another state."}, "notes": ["The hull is built from a list of measured and predicted phases of these elements, in the same method. Most of those were relaxed by a learned potential and then loosely by DFT, which in a few left the potential's cell as it was.", "The formation energy leaves out zero-point energy, which matters with so much hydrogen, and in our tests those of compounds rich in N–H bonds lay 0.06 to 0.19 eV per atom below their measured enthalpies.", "The cohesive energy is relative to free atoms, and not to free molecules.", "An organic compound can lie far above the hull and still keep, since its bonds change only over high barriers.", "The groups are judged by their atoms' distances, and leave out bonds to metals.", "A label such as C1 counts that element's sites, in the structure's order.", "The formation energy is relative to graphite, H₂ molecules, O₂ molecules, N₂ molecules and Cl₂ molecules.", "Our list of phases has no other structure of this formula, so none was compared.", "In a crystal of molecules, the gap in r²SCAN+rVV10 was typically 35 to 45% narrower than by G₀W₀ in our tests."], "values": {"formation_energy_eV_per_atom": -0.472, "energy_above_hull_meV_per_atom": 184, "cohesive_energy_eV_per_atom": 4.47, "band_gap_eV": 3.28, "gap_is_direct": true, "least_direct_gap_eV": 3.28, "density_g_per_cm3": 1.66, "volume_Å3_per_atom": 10.82, "magnetic_order": "none", "covalent_groups_of_non_metals_per_formula_unit": {"C5H5ClNO": 1, "H2O": 1}, "dimensions_of_bonding": 0, "is_polar": false, "nearest_neighbours_Å": {"H–O": 0.98, "H–N": 1.05, "C–H": 1.08, "C–O": 1.3, "C–N": 1.35, "C–Cl": 1.71, "H–Cl": 2.03}, "neighbours": {"C1, C4 and C5": "1 H at 1.08 Å and 2 C at 1.37 to 1.40 Å (C–C–C 117 to 122°)", "C2": "1 O at 1.30 Å, 1 N at 1.35 Å and 1 C at 1.40 Å", "C3": "1 N at 1.35 Å, 1 C at 1.37 Å (N–C–C 121°) and 1 Cl at 1.71 Å", "H1, H4 and H5": "1 C at 1.08 Å", "H2": "1 N at 1.05 Å, facing 1 Cl at 2.03 Å (N–H···Cl 169°)", "H3": "1 O at 1.05 Å, facing 1 O at 1.43 Å (O–H···O 177°)", "H6 and H7": "1 O at 0.98 to 0.99 Å, facing 1 Cl at 2.07 to 2.09 Å (O–H···Cl 175 to 178°)", "O1": "1 H at 1.05 Å and 1 C at 1.30 Å", "O2": "2 H at 0.98 and 0.99 Å (105° apart)", "N": "1 H at 1.05 Å and 2 C at 1.35 Å (C–N–C 123°)", "Cl1": "1 C at 1.71 Å", "Cl2": "3 H (1 at 2.03, 1 at 2.07 and 1 at 2.09 Å)"}, "lowest_mixture_of_other_formulas": [{"formula": "NH4Cl", "space_group": "P-43m", "share_of_atoms": 0.353, "formation_energy_eV_per_atom": -0.706, "structure_is_from": "the Materials Project"}, {"formula": "(H3O)Cl", "space_group": "R3m", "share_of_atoms": 0.294, "formation_energy_eV_per_atom": -0.969, "structure_is_from": "the Materials Project"}, {"formula": "C", "share_of_atoms": 0.265}, {"formula": "CO2", "space_group": "Pa-3", "share_of_atoms": 0.088, "formation_energy_eV_per_atom": -1.384, "structure_is_from": "the Materials Project"}], "energy_above_that_mixture_meV_per_atom": 184}, "measured": ["Measured at 173 K: a = 7.347 Å, b = 7.933 Å, c = 13.663 Å and β = 104.66° (Freytag and Jones, Acta Crystallographica C, 1999; COD 2008999). The relaxed volume is 4.5% smaller. In the measured cell, the relaxed fractional coordinates put every atom but H within 0.08 Å of its measured place, and every H within 0.24 Å. A measured place of H is often rough, above all where it was found with X-rays, which hardly see H and put it too near the atom that it is bonded to.", "Measured: volume 11.33 Å³/atom (173 K, diffraction)."], "structure": {"cell": {"a": 7.29, "b": 7.685, "c": 13.623, "beta": 105.48}, "sites": [["C", "4e", -0.0002, 0.1268, 0.331], ["C", "4e", 0.1064, 0.7288, 0.9957], ["C", "4e", 0.1097, 0.238, 0.4014], ["C", "4e", 0.1677, 0.564, 0.1496], ["C", "4e", 0.2218, 0.6126, 0.0641], ["H", "4e", 0.0445, 0.0903, 0.2642], ["H", "4e", 0.1465, 0.1375, 0.041], ["H", "4e", 0.2569, 0.7352, 0.8957], ["H", "4e", 0.2569, 0.4746, 0.2033], ["H", "4e", 0.3513, 0.5642, 0.0494], ["H", "4e", 0.383, 0.5998, 0.8037], ["H", "4e", 0.4979, 0.7376, 0.3559], ["O", "4e", 0.1361, 0.7111, 0.4123], ["O", "4e", 0.4187, 0.6649, 0.8683], ["N", "4e", 0.0558, 0.2135, 0.9847], ["Cl", "4e", 0.321, 0.1786, 0.8913], ["Cl", "4e", 0.3315, 0.0335, 0.1653]], "relaxed_in": "r²SCAN+rVV10", "before_relaxation": {"source": "a measured one from the Crystallography Open Database", "space_group": "P2_1/c", "cell": {"a": 7.347, "b": 7.933, "c": 13.663, "beta": 104.66}, "sites": [["C", "4e", 0.0022, 0.1349, 0.3324], ["C", "4e", 0.1058, 0.7268, 0.9947], ["C", "4e", 0.1089, 0.2403, 0.4026], ["C", "4e", 0.1645, 0.5735, 0.1494], ["C", "4e", 0.2195, 0.6167, 0.0636], ["H", "4e", 0.0396, 0.1043, 0.2731], ["H", "4e", 0.13, 0.152, 0.0344], ["H", "4e", 0.238, 0.738, 0.899], ["H", "4e", 0.2417, 0.5001, 0.1974], ["H", "4e", 0.3321, 0.5727, 0.0515], ["H", "4e", 0.387, 0.611, 0.81], ["H", "4e", 0.492, 0.745, 0.356], ["O", "4e", 0.1369, 0.7189, 0.4101], ["O", "4e", 0.4219, 0.6667, 0.864], ["N", "4e", 0.0549, 0.2167, 0.9871], ["Cl", "4e", 0.3178, 0.1752, 0.8925], ["Cl", "4e", 0.3262, 0.0345, 0.1632]]}}, "notes_on_the_results": {"notes": ["DFT reaches this structure both by itself and after a learned potential has taken the relaxation's first steps. No distortion of lower symmetry was looked for, except any that an order of spins or orbitals brings, so the crystal may be unstable against one.", "The strongest bonds, judged by their lengths, form separate C₅H₅ONCl and H₂O groups and single Cl atoms, and the shortest contact between those is H–O at 1.43 Å. Between atoms other than H it is O–O at 2.48 Å.", "The relaxed crystal is itself among the listed phases, and the Materials Project or the COD lists a sample in its space group.", "No moments survive from a start with parallel spins.", "The band gap is direct, at Γ."]}, "run_times": {"relaxation_and_ground_state": ["The learned potential PET-MAD, first guess at the structure, which DFT may not use (68 atoms): 22 s on 4 vCPUs (Intel Xeon).", "r²SCAN+rVV10 single point, 2 runs (68 atoms, spin-polarised): 24 s (12 k-points) and 31 s (18 k-points) on 16 vCPUs (Intel Xeon).", "r²SCAN+rVV10 relaxation, 5 runs (68 atoms): from 17 s (18 k-points, 2 steps) to 51 s (18 k-points, 13 steps) on 16 vCPUs (Intel Xeon), summing to 2.2 min.", "r²SCAN+rVV10 single point with band energies, 2 runs (68 atoms, 18 k-points): 12 s (bands at 14 k-points) and 41 s (bands at 59 k-points) on 16 vCPUs (Intel Xeon).", "Together these used 65 vCPU-minutes."]}}